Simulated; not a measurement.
{"formula": "In6MoO12", "space_group": "R-3", "property": "Seebeck coefficient against doping and temperature", "of": {"carriers": "electrons"}, "method": {"name": "Boltzmann equation at a constant relaxation time, on r²SCAN's bands with spin–orbit coupling", "program": "The DFT code and BoltzTraP2 26.3.1"}, "notes": ["BoltzTraP2 interpolated the bands from 96 k-points that symmetry leaves distinct, and misses further points near the edges by about 4 meV.", "Each mass is that of one parabolic band with as many electrons and the same conductivity or Seebeck coefficient.", "The values without an axis are for grains of all orientations side by side.", "While one sign of carrier conducts, the coefficient depends on how the relaxation time changes with energy, and not on its length. The second set of values has scattering in proportion to the density of states, which in doped crystals missed measurements by more, nearly always falling short, and sometimes had the wrong sign.", "Doping only moves the Fermi level in the static crystal's bands, which is crude at 10²¹ per cm³. Phonon drag and polarons are left out, and whether the crystal can be so doped or so heated isn't calculated.", "The remaining notes are on the crystal's structure and ground state.", "The gap in r²SCAN is typically 20 to 30% too narrow, by our tests."], "caution": "Some of these results are doubtful; see the notes after them.", "values": {"net_doping_per_cm3": [1e+18, 1e+19, 1e+20, 1e+21], "seebeck_coefficient_microvolt_per_K": {"300 K": [-729, -531, -334, -145], "600 K": [-781, -582, -384, -184], "900 K": [-808, -610, -411, -212]}, "seebeck_coefficient_with_scattering_by_density_of_states_microvolt_per_K": {"300 K": [-668, -470, -275, -106], "600 K": [-765, -568, -371, -182], "900 K": [-840, -644, -447, -259]}, "seebeck_coefficient_by_axis_microvolt_per_K": {"a": {"300 K": [-732, -534, -337, -151], "600 K": [-788, -590, -391, -192], "900 K": [-817, -618, -420, -220]}, "c": {"300 K": [-725, -527, -330, -137], "600 K": [-770, -572, -373, -171], "900 K": [-795, -597, -398, -197]}}, "conductivity_over_relaxation_time_1e18_per_ohm_m_s": {"300 K": [0.0057, 0.057, 0.56, 4.7], "600 K": [0.0035, 0.035, 0.35, 3.1], "900 K": [0.0026, 0.026, 0.26, 2.3]}, "conductivity_over_relaxation_time_by_axis_1e18_per_ohm_m_s": {"a": {"300 K": [0.0048, 0.048, 0.47, 4.0], "600 K": [0.0031, 0.031, 0.31, 2.8], "900 K": [0.0024, 0.024, 0.24, 2.2]}, "c": {"300 K": [0.0074, 0.074, 0.73, 6.0], "600 K": [0.0043, 0.043, 0.43, 3.8], "900 K": [0.003, 0.03, 0.29, 2.6]}}, "fermi_level_above_the_conduction_band_bottom_eV": {"300 K": [-0.16, -0.1, -0.04, 0.03], "600 K": [-0.38, -0.26, -0.14, -0.02], "900 K": [-0.61, -0.44, -0.26, -0.07]}, "conductivity_mass_in_electron_masses": {"300 K": [4.9, 5.0, 5.1, 6.0], "600 K": [7.9, 8.0, 8.0, 9.0], "900 K": [11, 11, 11, 12]}, "seebeck_mass_in_electron_masses": {"300 K": [6.2, 6.2, 6.2, 5.8], "600 K": [4.6, 4.6, 4.6, 4.2], "900 K": [3.8, 3.8, 3.8, 3.5]}, "highest_power_factor_over_relaxation_time_1e10_W_per_m_K2_s": {"300 K": 10, "600 K": 11, "900 K": 10}, "doping_at_that_power_factor_per_cm3": {"300 K": 6e+20, "600 K": 9e+20, "900 K": 1e+21}, "seebeck_coefficient_at_that_power_factor_microvolt_per_K": {"300 K": -182, "600 K": -197, "900 K": -212}, "gap_of_these_bands_eV": 2.71}, "structure": {"cell": {"a": 9.508, "c": 8.951}, "sites": [["In", "18f", 0.0336, 0.2497, 0.6445], ["Mo", "3a", 0, 0, 0], ["O", "18f", 0.0172, 0.1768, 0.8814], ["O", "18f", 0.0195, 0.2187, 0.3946]], "relaxed_in": "r²SCAN", "starting_structure": "a calculated one from the Alexandria database"}, "ground_state": {"method": "r²SCAN", "program": "dft", "energy_above_hull_meV_per_atom": 32, "magnetic_order": "none"}, "notes_on_the_results": {"notes": ["The bands have a gap of 2.71 eV, against a gap of 2.72 eV without spin–orbit coupling.", "Within 0.3 eV of their bottom, the conduction bands have minima at the zone-boundary point k = (0.5, 0.5, 0) (3 valleys), at Γ (one valley, 0.04 eV higher), at Γ (one valley, 0.14 eV higher) and at Γ (one valley, 0.22 eV higher). Here k is in the reciprocal axes of the conventional cell. Valleys with a barrier of under 15 meV between them count as one.", "The highest power factor is sought among the dopings of 10¹⁷ to 10²¹ per cm³ that give the coefficient the carriers' own sign, and leave the Fermi level within 0.5 eV of the gap. At 900 K it is still rising at one of those limits."], "on_the_method": {"known_error": "In our only tests with gaps over 1 eV in r²SCAN, on three oxides and TiCoSb, whose gaps reach 2.2 eV, it fell short of all 14 measured coefficients, typically by a third."}}, "run_times": {"this_property": ["r²SCAN+SOC single point with band energies, 3 runs (19 atoms, 54 k-points): from 15 s (bands at 3 k-points) to 37 s (bands at 97 k-points) on 16 vCPUs (AMD EPYC), summing to 77 s.", "BoltzTraP2, band interpolation and Boltzmann transport (19 atoms, 18 bands, 96 irreducible k-points): 6 s on 4 vCPUs (AMD EPYC).", "BoltzTraP2, band interpolation and search for valleys (19 atoms, 18 bands, 96 irreducible k-points): 3 s on 4 vCPUs (AMD EPYC).", "Together these used 21 vCPU-minutes."]}}